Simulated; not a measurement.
{"formula": "Rb2LiRuF6", "space_group": "Fm-3m", "property": "magnetic ground state among collinear orders", "method": {"name": "r²SCAN", "program": "dft", "known_error": "On insulators without a U in our tests, it told rightly whether a magnet has a net moment or is an antiferromagnet in 124 of 135, missed measured ordered moments by 0.4 μB on average, and gave an order to 9 of 22 that really have none. Its competing phases and elements may have used any of our builds. Put on one zero, their energies agreed within 0.13 meV per atom in nine of ten, but about one magnetic run in fifty ended in another state."}, "notes": ["The moments are spins alone, and a site's is that within a sphere whose radius is about 0.4 of its atom's shortest bond. That holds only a third to three quarters of a 4d or 5d ion's spin."], "caution": "Some of these results are doubtful; see the notes after them.", "structure": {"cell": {"a": 8.242}, "sites": [["Rb", "8c", 0.25, 0.25, 0.25], ["Li", "4a", 0, 0, 0], ["Ru", "4b", 0.5, 0.5, 0.5], ["F", "24e", 0.2556, 0, 0]], "relaxed_in": "r²SCAN", "starting_structure": "a calculated one from the Materials Project"}, "values": {"magnetic_order": "antiferromagnetic", "kind_of_order_is_decided_in_this_method": false, "net_moment_μB_per_formula_unit": 0.0, "site_moments_μB": {"Ru": [0.64, -0.64], "F": [0.03, -0.03, 0.0]}, "list_of_orders_from_another_structure_or_filling": [{"order": "the ground state's order (spins opposed in all of the Ru–Ru pairs at 5.81 Å and half at 5.84 Å)", "energy_meV_per_magnetic_atom": -0.9}, {"order": "spins opposed in half of the Ru–Ru pairs at 5.81 Å and half at 5.84 Å", "energy_meV_per_magnetic_atom": -0.5}, {"order": "spins opposed in none of the Ru–Ru pairs at 5.81 Å and all at 5.84 Å", "energy_meV_per_magnetic_atom": 0.0}, {"order": "parallel spins", "energy_meV_per_magnetic_atom": 0}]}, "ground_state": {"method": "r²SCAN", "program": "dft", "energy_above_hull_meV_per_atom": 13}, "notes_on_the_results": {"notes": ["By their coarse meshes of k-points, the list's energies can be several meV off.", "The runs in the list of orders had another structure, spin state or filling of the orbitals than the ground state, so their energies don't measure the coupling of its spins.", "The lowest orders that were compared lie within 1 meV per magnetic atom of each other, so in this method the crystal would order only below about 10 K, if at all, unless other pairs of spins couple more strongly.", "The magnetic order is undecided, since the lowest states are too close to rank with confidence. One of them has a net moment of 1.0 μB per formula unit, and the values are for another. Spins are opposed in 2/3 of the Ru–Ru pairs at 5.83 Å and in none at 8.24 Å. The spins form alternating (100) layers, 4.1 Å apart.", "This is the lowest state found from 13 collinear starts. The list's distances and energies, per Ru, are from rougher runs with fewer k-points, on one structure close to the final one. With the two compared states relaxed and with the full k-points, this state lies 0.9 meV per Ru below parallel spins. In the rougher runs, an opposed order at −0.9 meV per Ru has a gap in r²SCAN that is 0.09 eV wider than parallel spins'.", "Parallel spins gain 236 meV per Ru on leaving the crystal's symmetry, under which the electrons share a degenerate level's orbitals equally. That comes from filling some of those orbitals rather than others, together with the distortion, and mostly from the filling if the atoms hardly move. The comparison of the orders allows for it.", "A distortion to a lower symmetry strains the crystal by up to 0.7% and shifts atoms by up to 0.03 Å, which is averaged out in the structure that is given. Before that averaging, Ru has 6 F (4 at 1.99 and 2 at 2.06 Å).", "Without a U, the gap in r²SCAN of a compound with moments on an open d shell can be several times too narrow.", "The ground state leaves out spin–orbit coupling, which is strong on Ru, and can change or remove the moments, and with them the order and any gap."]}}